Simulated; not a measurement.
{"reaction": "VCl3(hmds) → VCl3 + hmds", "what": "Loss of hmds from (bis(trimethylsilyl)amido)trichlorovanadium as a radical, in the gas", "ligands": {"hmds": "bis(trimethylsilyl)amido"}, "about": "Each species is calculated as one uncharged molecule in vacuum, in its lowest form found, whatever its form in a real solid, liquid or vapour. Molecules are chosen to fill series, and some have never been made.", "series": ["Loss of hmds from MCl3(hmds) as a radical, in the gas", "Loss of X from VCl3X as a radical, in the gas"], "method": {"program": "The DFT code, in Gaussian basis sets, with all electrons and scalar relativity (X2C).", "structures": "Shapes, conformers and spins were searched with the learned potential OrbMol-v2. The lowest few of each spin were then relaxed in PBE0-D3(BJ), which also gave the harmonic vibrations. That used x2c-TZVPPall on C and H, and the energies' basis on other atoms.", "energies": "Single points on those structures, each with a search for lower electronic states, in x2c-TZVPPall (quadruple zeta from K on) with added diffuse functions, and with no counterpoise correction. Open shells are unrestricted, and so is a singlet where that lowers it. Each species has the spin that is lowest in ωB97M-V, which is the main method. ωB97M(2) is a double hybrid. Its second-order term can fail badly for a partly filled d shell, above all in the first row.", "thermal_terms": "An ideal gas at 1 bar, of rigid rotors with PBE0-D3(BJ)'s unscaled harmonic vibrations. The entropy of modes under about 100 cm⁻¹ is damped by Grimme's formula. Only one conformer counts, so entropies and free energies of floppy molecules are rough. All the methods share these terms, and the spin–orbit shift.", "charges_and_bond_orders": "Intrinsic charges and spin populations come from the DFT code's own form of intrinsic atomic orbitals, and bond orders are Wiberg–Mayer indices in similar orbitals.", "spin_orbit_coupling": "Only degenerate radicals' first-order lowering is counted, from their PBE0 orbitals, or for a free atom from the DFT code's built-in PBE atom."}, "check_against_measurements": "This reaction counts as unchecked, as the check had too few cases like it. On 30 measured transition metals' bond enthalpies (nearly all to F, Cl or methyl, and none of them to Zr or Hf), ωB97M-V is off by a mean of 18 kJ/mol (4.8%), and passes the marks that were set beforehand.", "check_of_the_search": "Of 139 random reactions that were searched again, with 2.5 times the effort and other random starts, 0 of 263 species and 2 of 32 saddles came out over 4 kJ/mol lower. The largest fall in a barrier was 41 kJ/mol (13%). The reaction enthalpies moved by a mean of 0.1 kJ/mol (0.04%). That leaves out 1 whose repeat hadn't ended.", "products_less_reactants": {"enthalpy_at_298_K_kJ_per_mol": {"ωB97M-V": 293.9, "PBE0-D3(BJ)": 304.6, "r²SCAN-D4": 323.5, "ωB97M(2)": 345.8}, "agreement": "The 4 values agree on its sign. They span 52 kJ/mol, or 18% of ωB97M-V's.", "its_parts_kJ_per_mol": {"ωB97M-V electronic energy": 304.4, "spin–orbit shift": -1.0, "PBE0-D3(BJ) zero-point energy": -12.4, "heating to 298 K": 2.8}, "PBE0-D3(BJ)_entropy_at_298_K_J_per_mol_K": 217, "ωB97M-V_Gibbs_energy_at_1_bar_kJ_per_mol": {"298 K": 229, "500 K": 184, "700 K": 141}, "D3(BJ)_dispersion's_part_of_PBE0's_value_kJ_per_mol": 40.6}, "the_broken_bond_in_PBE0-D3(BJ)": {"ligand": "hmds", "distances_Å": {"V–N": 1.784}, "bond_order": 1.25, "relaxed_force_constant_N_per_m": 367, "ligand's_intrinsic_charge_e": -0.08, "ligand's_Bader_charge_e": -0.25, "electronic_energy_to_part_the_unrelaxed_fragments_kJ_per_mol": 372, "their_relaxation_afterwards_kJ_per_mol": {"the rest": -37, "the ligand": -19}}, "ceilings_on_the_rate": {"method": "A rough ceiling, as no path was searched: the equilibrium constant, times the rate at which the two products would rejoin if every collision of hard spheres 5 Å across did so, and at most kT/h. A barrier to rejoining, a change of spin or the need to line up makes the real rate lower, perhaps by powers of ten. It's the forward rate alone, in the high-pressure limit, so a small molecule at a reactor's pressure can be far slower, and a surface far faster. The rates aren't checked against measurements, and an error of 10 kJ/mol changes one 8-fold at 300 °C. The methods share their entropies, whose error can be tenfold too, and isn't in the spread.", "200 °C": {"log10_of_the_rate_per_s": {"ωB97M-V": -11.4, "PBE0-D3(BJ)": -12.6, "r²SCAN-D4": -14.7, "ωB97M(2)": -17.1}, "spread_across_methods_in_powers_of_ten": 5.7, "in_ωB97M-V": {"set_by": "the products' parting", "ΔH_kJ_per_mol": 292, "log10_of_the_prefactor_of_exp(−ΔH/RT)_per_s": 20.9}}, "300 °C": {"log10_of_the_rate_per_s": {"ωB97M-V": -5.8, "PBE0-D3(BJ)": -6.7, "r²SCAN-D4": -8.5, "ωB97M(2)": -10.5}, "spread_across_methods_in_powers_of_ten": 4.7, "in_ωB97M-V": {"set_by": "the products' parting", "ΔH_kJ_per_mol": 291, "log10_of_the_prefactor_of_exp(−ΔH/RT)_per_s": 20.8}}, "400 °C": {"log10_of_the_rate_per_s": {"ωB97M-V": -1.8, "PBE0-D3(BJ)": -2.6, "r²SCAN-D4": -4.1, "ωB97M(2)": -5.8}, "spread_across_methods_in_powers_of_ten": 4.0, "in_ωB97M-V": {"set_by": "the products' parting", "ΔH_kJ_per_mol": 290, "log10_of_the_prefactor_of_exp(−ΔH/RT)_per_s": 20.7}}}, "species": [{"species": "VCl3(hmds)", "name": "(bis(trimethylsilyl)amido)trichlorovanadium", "formula": "C6H18Cl3NSi2V", "spin": "doublet", "⟨S²⟩_in_ωB97M-V": 0.765, "starts_relaxed": {"by the learned potential": 32, "by DFT, until clearly higher": 1}, "in_PBE0-D3(BJ)": {"bonds_to_the_centre": [{"ligand": "Cl", "count": 2, "distances_Å": {"V–Cl": 2.172}, "bond_order": 0.89, "relaxed_force_constant_N_per_m": 224, "ligand's_intrinsic_charge_e": -0.39}, {"ligand": "Cl", "count": 1, "distances_Å": {"V–Cl": 2.158}, "bond_order": 0.96, "relaxed_force_constant_N_per_m": 240, "ligand's_intrinsic_charge_e": -0.35}, {"ligand": "hmds", "count": 1, "distances_Å": {"V–N": 1.784}, "bond_order": 1.25, "relaxed_force_constant_N_per_m": 367, "ligand's_intrinsic_charge_e": -0.08}], "angles_degrees": {"Cl–V–Cl": [104, 105, 115], "Cl–V–N": [107, 109, 117]}, "centre's_charge_e": {"intrinsic": 1.21, "Bader": 1.9}, "centre's_intrinsic_spin_population": 1.08, "dipole_moment_D": 4.68, "highest_filled_level_eV": -7.24, "orbital_gap_eV": 3.65, "zero_point_energy_kJ_per_mol": 614.6, "entropy_at_298_K_J_per_mol_K": 654, "strongest_harmonic_infrared_bands_[cm⁻¹,km/mol]": [[470, 194], [848, 154], [862, 340], [873, 370], [910, 453]], "atoms_Å": "V 0.000 0.000 0.000; Cl -0.934 -1.302 1.467; Cl 0.285 1.860 1.057; Cl -1.235 0.511 -1.705; C -0.527 -2.849 -1.711; Si 1.254 -2.475 -1.298; C 1.853 -3.711 -0.034; C 2.192 -2.565 -2.913; N 1.462 -0.847 -0.572; Si 3.078 -0.167 -0.186; C 3.268 -0.172 1.669; C 4.464 -1.190 -0.917; C 3.213 1.532 -0.940; H -0.900 -2.221 -2.520; H -1.212 -2.772 -0.868; H -0.543 -3.888 -2.057; H 1.758 -4.725 -0.429; H 1.238 -3.642 0.866; H 2.893 -3.558 0.253; H 3.261 -2.724 -2.791; H 1.792 -3.399 -3.495; H 2.040 -1.655 -3.498; H 3.172 -1.188 2.059; H 4.258 0.202 1.944; H 2.522 0.451 2.161; H 5.392 -0.783 -0.505; H 4.429 -2.248 -0.660; H 4.517 -1.094 -2.001; H 2.520 2.247 -0.500; H 4.229 1.909 -0.798; H 3.022 1.485 -2.015"}}, {"species": "VCl3", "name": "vanadium trichloride", "formula": "Cl3V", "spin": "triplet", "⟨S²⟩_in_ωB97M-V": 2.016, "spins_tried": ["singlet", "triplet"], "electronic_energies_of_other_low_spins_over_this_one_kJ_per_mol": {"broken-symmetry singlet (a mixture of spins, with ⟨S²⟩ = 0.93 in ωB97M-V)": {"ωB97M-V": 37.4, "PBE0-D3(BJ)": 37.2, "r²SCAN-D4": 33.5, "ωB97M(2)": 37.1}}, "starts_relaxed": {"by the learned potential": 22, "by DFT, until clearly higher": 10}, "in_PBE0-D3(BJ)": {"bonds_to_the_centre": [{"ligand": "Cl", "count": 1, "distances_Å": {"V–Cl": 2.143}, "bond_order": 0.99, "relaxed_force_constant_N_per_m": 260, "ligand's_intrinsic_charge_e": -0.38}, {"ligand": "Cl", "count": 2, "distances_Å": {"V–Cl": 2.154}, "bond_order": 0.94, "relaxed_force_constant_N_per_m": 244, "ligand's_intrinsic_charge_e": -0.4}], "angles_degrees": {"Cl–V–Cl": [114, 123]}, "centre's_charge_e": {"intrinsic": 1.19, "Bader": 1.69}, "centre's_intrinsic_spin_population": 2.1, "dipole_moment_D": 0.61, "highest_filled_level_eV": -7.94, "orbital_gap_eV": 3.92, "zero_point_energy_kJ_per_mol": 9.8, "entropy_at_298_K_J_per_mol_K": 342, "strongest_harmonic_infrared_bands_[cm⁻¹,km/mol]": [[457, 253], [515, 155]], "atoms_Å": "V 0.000 0.000 0.000; Cl -0.416 1.037 -1.829; Cl -1.446 -0.212 1.583; Cl 1.902 -0.922 0.418"}}, {"species": "hmds", "name": "bis(trimethylsilyl)aminyl radical", "formula": "C6H18NSi2", "smiles": "C[Si](C)(C)[N][Si](C)(C)C", "spin": "doublet", "⟨S²⟩_in_ωB97M-V": 0.754}], "run_times": ["search over shapes, conformers and spins, with the learned potential OrbMol-v2, 3 runs (4 to 31 atoms): 16 to 215 s each on 4 vCPUs (AMD EPYC, Intel Xeon).", "PBE0-D3(BJ) relaxations and vibrations, in the DFT code (31 atoms): 1,372 s on 16 vCPUs (AMD EPYC).", "single points in four functionals, with PBE0's charges and bond orders, in the DFT code (31 atoms): 429 s on 16 vCPUs (AMD EPYC).", "PBE0-D3(BJ) relaxations and vibrations, in the DFT code (4 atoms): 1,504 s on 4 vCPUs (AMD EPYC).", "single points in four functionals, with PBE0's charges and bond orders, in the DFT code, 2 runs (4 atoms): 131 to 135 s each on 4 vCPUs (AMD EPYC).", "PBE0-D3(BJ) relaxations and vibrations, in the DFT code (27 atoms): 251 s on 8 vCPUs (AMD EPYC).", "single points in four functionals, with PBE0's charges and bond orders, in the DFT code (27 atoms): 218 s on 8 vCPUs (AMD EPYC).", "PBE0-D3(BJ) single points of the two unrelaxed fragments, in the DFT code (4 atoms): 27 s on 8 vCPUs (AMD EPYC)."]}